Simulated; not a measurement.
{"formula": "Al2SnO5", "space_group": "Cmcm", "property": "large polarons", "method": {"name": "r²SCAN, by Fröhlich's model and Feynman's solution of it, from the band masses, the Born charges and the vibrations at Γ", "program": "dft", "known_error": "In our tests on six simple semiconductors and halides, the electrons' coupling lay within 20% of the value that follows from measurements in five (listed by Devreese, arXiv:cond-mat/0004497) and was half of it in CuCl (whose measured phonon we took from memory), and holes, edges of d or f bands and compounds of Pb, Bi or Po weren't tested."}, "notes": ["Spin–orbit coupling is left out. Where an edge is made of the levels of Sn, other than s levels, it can change that carrier's mass severalfold, and the other values change with the mass.", "Masses are in electron masses, at the polar phonons' energy from each band edge, and α is the Fröhlich coupling. The model leaves out short-range forces, which can trap a carrier whatever its α.", "Here k is in the reciprocal vectors of the cell that is given.", "The remaining notes are on the crystal's structure and ground state.", "The gap in r²SCAN is typically 20 to 30% too narrow, by our tests."], "values": {"electron_frohlich_coupling": 2.1, "electron_polaron_binding_meV": 154, "electron_polaron_mass_m_e": 0.63, "hole_frohlich_coupling": null, "hole_polaron_binding_meV": null, "hole_polaron_mass_m_e": null, "mean_longitudinal_polar_phonon_meV": 71}, "structure": {"cell": {"a": 3.637, "b": 9.571, "c": 10.057}, "sites": [["Al", "8f", 0, 0.1361, 0.0528], ["Sn", "4c", 0, 0.8133, 0.25], ["O", "4c", 0, 0.2226, 0.25], ["O", "8f", 0, 0.0435, 0.6097], ["O", "8f", 0, 0.3102, 0.5659]], "relaxed_in": "r²SCAN", "starting_structure": "a calculated one from the Alexandria database"}, "ground_state": {"method": "r²SCAN", "program": "dft", "energy_above_hull_meV_per_atom": 98, "magnetic_order": "none"}, "notes_on_the_results": {"notes": ["ε∞ is 3.25 and ε₀ is 15.7, and 1/ε∞ − 1/ε₀, as a mean over directions, is 0.230. The longitudinal polar modes that screen most lie between 30 and 111 meV. One mean stands for them only roughly.", "Electrons, at Γ: the conductivity mass is 0.42, and α uses ⟨√m⟩² = 0.41. Summed over the polar modes, α is 2.10, and with a mean phonon of 71 meV the length √(ħ/2mω) is 11.4 Å. The polaron is bound by 154 meV, and its mass is 0.63.", "Holes, at a point near k = (0.34, 0.71, 0): the conductivity mass is 2.9, and α uses ⟨√m⟩² = 2.4. Summed over the polar modes, α is 4.94, and with a mean phonon of 73 meV the length √(ħ/2mω) is 4.7 Å. The polaron is bound by 387 meV, and its mass is 16. With the band's anisotropy, the coupling adds to the polaron's mass, to first order, as α = 6.65 would in a round band. By direction and band, the masses run from about 1.1 to 12 or more, so one mass stands for them only roughly. The polaron's mass is unsure, since at so strong a coupling it rises steeply with any error in α, and the carrier may trap itself. Many carriers would lie further from the edge than the band was followed, so the conductivity mass and the polaron's mass are rough. None of these numbers for the holes counts as a value, since in some directions their band turns back short of the energy at which its mass is fitted, so that the fitted masses jump from one direction to the next, and since in r²SCAN another valley at a point near k = (0.38, 0, 0.29), or a flat stretch of the band, lies within 0.05 eV of their edge, and the model leaves that out.", "Each band within 0.12 eV of an edge is calculated out to 0.4 Å⁻¹ from it, and interpolated smoothly between the calculated directions. The conductivity mass is from the carriers' mean squared speed in those bands, by Boltzmann's weights. Their kT is set to two fifths of the phonons' energy, so that a parabolic band's current would be carried at that energy.", "For the coupling and the range of masses, a band is taken as a parabola in each direction, which understates α and the polaron's mass where it flattens further out. Where it doesn't reach the phonons' energy, the parabola is fitted where it comes nearest to that, and is rough. In the coupling, a split-off band counts by its Boltzmann factor at 300 K, or is left out if it's over 0.04 eV away and flat in some direction. A polaron's mass is the conductivity mass times the factor that Feynman's whole solution gives for the ellipsoid that best fits its band."]}, "run_times": {"this_property": ["r²SCAN DFPT Γ-point phonons, permittivity and Born charges with their ground state (16 atoms, 80 k-points, further k-points of its own for the field's response): 5 s on one H100 GPU.", "r²SCAN single point with band energies, 5 runs (16 atoms, 80 k-points): from 10 s (bands at 1 k-point) to 17 s (bands at 56 k-points) on 4 vCPUs (AMD EPYC), summing to 65 s.", "r²SCAN single point with band energies (16 atoms, 80 k-points, bands at 197 k-points): 10 s on 16 vCPUs (AMD EPYC).", "Together these used 7.0 vCPU-minutes and 5 s of an H100."]}}